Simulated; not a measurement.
{"formula": "CsNaSr2Cl6", "space_group": "R3", "property": "Bader charges", "method": {"name": "r²SCAN+rVV10, with Bader's analysis of the density", "program": "our DFT code", "known_error": "In our tests on over 100 crystals, our DFT code's and VASP's mean charges of an element differed by 0.01 e in the median, and by about 0.3 e at most, in perchlorates, where our DFT code's match a calculation with all the electrons."}, "notes": ["A Bader charge is not an oxidation state: in a salt it's usually smaller, and in an alloy it also counts how the atoms share the space.", "Our own script averages the atoms' charges, and gives any maximum of the density on a bond between two like atoms of a non-metal or metalloid to those atoms.", "The remaining notes are on the crystal's structure and ground state.", "The gap of a halide in r²SCAN+rVV10 is typically 25 to 35% too narrow, by our tests."], "structure": {"cell": {"a": 7.534, "c": 19.682}, "sites": [["Cs", "3a", 0, 0, 0], ["Na", "3a", 0, 0, 0.4593], ["Sr", "3a", 0, 0, 0.2577], ["Sr", "3a", 0, 0, 0.7717], ["Cl", "9b", 0.0083, 0.3536, 0.52], ["Cl", "9b", 0.0202, 0.5719, 0.0247]], "relaxed_in": "r²SCAN+rVV10", "starting_structure": "a calculated one from the Alexandria database"}, "values": {"mean_charges_e": {"Cs": 0.87, "Na": 0.9, "Sr": 1.63, "Cl": -0.84}, "mean_basin_volumes_Å3": {"Cs": 40.4, "Na": 10.2, "Sr": 18.8, "Cl": 38.2}}, "ground_state": {"method": "r²SCAN+rVV10", "program": "our DFT code", "energy_above_hull_meV_per_atom": 79, "magnetic_order": "none"}, "run_times": {"this_property": ["Our DFT code, r²SCAN+rVV10 single point with Bader charges (10 atoms, 5×5×5 k-mesh): 70 s on 4 vCPUs (Intel Xeon)."]}}